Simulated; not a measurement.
{"formula": "C6H4Ag2N2O5", "space_group": "P2_1/c", "property": "point defect", "of": {"defect": "F on O's site", "site": ["O", "4e", 0.1827, 0.5153, 0.2465]}, "method": {"name": "r²SCAN+rVV10 supercell at one k-point, searched from several starting structures in PBEsol, relaxed in VASP, given its energies by single points in our DFT code, corrected for its size, and set against HSE06's band edges", "program": "VASP 6.6.1 for the supercells' structures, with our DFT code for their energies, our DFT code for the band edges and the permittivity, and pydefect 0.10.1 for the correction", "known_error": "Twenty donors' levels were 0.15 eV from measured ones on average, but the seven deeper than 0.1 eV were 0.4 off and the worst 1.4; formation energies were 0.5 eV off for Schottky and Frenkel pairs, nearly all in halides, and a like calculation of neutral oxygen vacancies was 0.8 eV off. All those tests but the oxygen vacancies' had VASP's energies for the supercells, and not our DFT code's. The cells weren't relaxed again in our DFT code, which would usually change the energies only slightly."}, "notes": ["Charges from +1 to −1 were calculated, in a supercell of 228 atoms whose images lie 12.1 Å apart. There, at one mean-value k-point, away from Γ, VASP relaxed 15 defect structures with PBEsol, and then, with r²SCAN+rVV10, the best at each charge that the defect held. A relaxation stops, often at its first step in the second functional, once it is predicted to gain under 4 meV more in the first or 8 meV in the second, and that gain is counted. One that runs out of steps may have up to 50 meV left. The size correction (after Kumagai and Oba) uses a static permittivity taken as 5.9 to 6.5 by axis. In our DFT code's perturbation theory with r²SCAN a polar vibration is too near zero in frequency to fix the permittivity, and that vibration is taken as real and very soft. Of three sites it is on the one that is lowest at a charge of +1, by 0.36 and 0.38 eV in PBEsol. Its other charges were started only there, and on another site its levels may differ. Of the five sites that O has, only three were calculated.", "The remaining notes are on the crystal's structure and ground state.", "r²SCAN+rVV10 puts Cu's and Ag's filled d levels too high, so such a compound's gap is typically 0.6 to 1.1 eV too narrow, and can close."], "caution": "Some of these results are doubtful; see the notes after them.", "values": {"host_band_gap_eV": 2.9, "stable_charges": [1], "further_charges_may_be_stable": true, "transition_levels": [], "formation_energy_with_fermi_level_at_valence_band_top_eV": {"+1": -0.42}, "formation_energy_with_fermi_level_in_mid_gap_eV": 1.02, "growth_for_these_energies": {"chemical_potentials_from_elements_at_0_K_eV": {"F": -3.02, "O": -2.08}, "in_equilibrium_with": ["the phases into which the crystal would decompose, in its place", "elemental C", "solid CO₂ from the Materials Project", "solid C₃H₃O₃N₃ from the Materials Project", "solid NH₄HCO₃ from the Materials Project", "solid NH₄HF₂ from the Materials Project"]}}, "structure": {"cell": {"a": 7.328, "b": 15.986, "c": 7.134, "beta": 113.2}, "sites": [["Ag", "4e", 0.0212, 0.1107, 0.4673], ["Ag", "4e", 0.2587, 0.604, 0.8402], ["C", "4e", 0.0412, 0.1891, 0.9873], ["C", "4e", 0.2276, 0.2194, 0.1588], ["C", "4e", 0.352, 0.0697, 0.2712], ["C", "4e", 0.3712, 0.1639, 0.285], ["C", "4e", 0.4225, 0.1697, 0.8276], ["C", "4e", 0.4347, 0.7247, 0.5473], ["O", "4e", 0.0121, 0.1112, 0.9759], ["O", "4e", 0.0681, 0.7423, 0.6337], ["O", "4e", 0.1827, 0.5153, 0.2465], ["O", "4e", 0.2732, 0.0374, 0.3819], ["O", "4e", 0.424, 0.0315, 0.1638], ["N", "4e", 0.255, 0.1981, 0.6834], ["N", "4e", 0.4616, 0.6927, 0.068], ["H", "4e", 0.1632, 0.5072, 0.372], ["H", "4e", 0.3259, 0.5241, 0.2868], ["H", "4e", 0.2993, 0.7031, 0.4263], ["H", "4e", 0.442, 0.1026, 0.8461]], "relaxed_in": "r²SCAN+rVV10", "starting_structure": "a measured one from the Crystallography Open Database"}, "ground_state": {"method": "r²SCAN+rVV10", "program": "our DFT code", "energy_above_hull_meV_per_atom": 235, "magnetic_order": "none"}, "notes_on_the_results": {"notes": ["Aligned by the mean electrostatic potential, HSE06's valence-band top lies 0.83 eV below r²SCAN+rVV10's, and its conduction-band bottom 0.46 eV above r²SCAN+rVV10's, whose gap is 1.61 eV with the supercell's settings. Unless it is said below, a deep level stays put while those edges move, so its depth changes by that edge's shift.", "The formation energies and levels are from single points in our DFT code with r²SCAN+rVV10, at the same k-point, on the structures that VASP relaxed: the perfect cell's and the defect's at charges of +1, 0 and −1. The elements' energies are our DFT code's too, as the chemical potentials are. The structures, the spins, the orbitals that decide which states count and the trapped electron's binding are VASP's. So are r²SCAN's own gap and band edges above.", "At a charge of +1, it has 1 H at 0.99 Å, where O had 2 H at 0.98 Å (of which 1 H is now 1.83 Å away), and lies 0.3 Å off the site, and one H atom has moved 0.9 Å away from the defect's site. At a charge of −1, it has 1 H at 1.88 Å and 1 Ag at 2.10 Å, where O had 2 H at 0.98 Å and 1 Ag at 2.26 Å (of which 1 H is now 2.61 Å away), and lies 0.7 Å off the site, and 2 H atoms have moved 1.4 to 1.5 Å off their sites.", "By these energies the crystal can't form from H₂, N₂ and O₂ at 1000 K and 1 bar (−0.71 eV for H, −1.03 eV for N and −1.10 eV for O), so, of the growths that its competing phases allow, the one that needs the least of those gases is taken, whether or not it is the best. These energies put the crystal 235 meV per atom above its competing phases of other formulas, so it is taken as level with them, which narrows the chemical potentials' range or fixes them.", "These further numbers aren't settled. A state at a charge of 0 isn't counted, since a carrier might trap itself more deeply. If it is counted, then by r²SCAN+rVV10's own states, at +1, 0 and −1, (+1/0) lies 0.37 eV inside the conduction band. At a charge of 0 the search for a trapped electron found one that is bound by 1.40 eV, but only 22% of it lies on its leading atom. The distortion that traps the electron costs 0.57 eV, so that its light would peak at 0.92 eV.", "At a charge of −1, but for the move of the conduction-band bottom to HSE06's, electrons are bound hardly more deeply than in the perfect crystal, if at all, and may lie on the host. So that charge isn't counted. Whether a charge more negative than +1 is stable isn't known, since that turns on an energy that this method can't give.", "These numbers aren't settled, and are only for information. With the Fermi level at the valence-band top, the formation energy came out at 4.14 eV at a charge of −1. Counted from the valence-band top, the runs put the level (+1/−1) at 2.28 eV.", "With the Fermi level less than 0.42 eV above the valence-band top its energy is below zero, so it would form until it had pushed the Fermi level back. No growth is in equilibrium with so unstable a crystal. Its own atoms' chemical potentials are on average 0.24 eV higher than those that are used, and one element's may be many times that, which would shift the formation energies, but not the levels.", "Only the nearest neighbours are listed, so longer bonds may be left out. HSE06 often makes so wide a gap too narrow, by a few tenths of an eV or, in the widest, by over 2 eV, so levels may lie further from one edge or both than is given, and one just inside the true gap may be missed. The edges' error also passes into the formation energies of charged states, and of those with a shallow or localised carrier.", "The remaining notes are on the crystal's structure and ground state.", "Its volume ends 7% smaller than in the measured structure from which it began."]}, "run_times": {"this_property": ["Our DFT code, r²SCAN single point, 2 runs (76 atoms): 12 s (16 k-points) and 37 s (60 k-points) on 16 vCPUs (AMD EPYC).", "Our DFT code, r²SCAN single point with band energies, 3 runs (76 atoms): from 24 s (24 k-points, bands at 4 k-points) to 32 s (16 k-points, bands at 49 k-points) on 16 vCPUs (AMD EPYC), summing to 81 s.", "Our DFT code, HSE06 single point with band energies (76 atoms, 12 k-points, bands at 2 k-points): 6.3 min on 32 vCPUs (AMD EPYC).", "Our DFT code, r²SCAN DFPT Γ-point phonons, permittivity and Born charges with their ground state (76 atoms, 20 k-points, further k-points of its own for the field's response): 24 min on 16 vCPUs (AMD EPYC).", "Our DFT code, r²SCAN DFPT Γ-point phonons with their ground state (76 atoms, 84 k-points): 37 min on 16 vCPUs (Intel Xeon).", "pydefect, finite-size charge corrections, 33 runs: 2 to 19 s each on 4 vCPUs, summing to 3.8 min.", "Our DFT code, r²SCAN+rVV10 single point, 3 runs (228 atoms, 1 k-point): from 99 s to 5.4 min (charged cell) on 4 vCPUs (Intel Xeon), summing to 8.9 min.", "Our DFT code, r²SCAN+rVV10 single point (228 atoms, 1 k-point, spin-polarised): 51 s on 16 vCPUs (AMD EPYC).", "Our DFT code, r²SCAN+rVV10 single point with band energies (76 atoms, 24 k-points, bands at 4 k-points): 87 s on 4 vCPUs (Intel Xeon).", "Its runs, timed or not, include those on the perfect crystal, and any on an element, but not those behind its hull of competing phases."]}}